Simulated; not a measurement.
{"formula": "AgNbO3", "space_group": "Pm-3m", "property": "surface energy and band edges", "of": {"face": "(2 1 0)", "termination": "half a plane of AgO, with NbO2 at 0.88 Å beneath it as cut"}, "method": {"name": "r²SCAN on a slab, with HSE06 for the band edges that are marked so", "program": "dft", "known_error": "In our tests on ten faces, ionisation energies were on average 0.4 eV off in HSE06 and 0.8 in r²SCAN, and up to 1.1 and 1.7 too low (MgO), and seven faces' affinities 0.3 and 0.4 eV off on average, and up to 0.9 and 1.2; the surface energy is untested."}, "notes": ["The band edges are the crystal's own, and leave out the face's states in the gap.", "The cut leaves half of one plane on each side, and a face that ends in a whole plane can have very different values.", "The cut breaks 28.5 Ag–O (2.80 Å) and 8.6 Nb–O (1.98 Å) bonds per nm², for the two new faces together.", "The slab is bare and stoichiometric. A learned potential (PET-OMat) chose its cut and starting positions, from which r²SCAN relaxed it, with its middle held. A reconstruction may have been missed.", "The remaining notes are on the crystal's structure and ground state.", "A real form can lie above another if it is made at high pressure or temperature. DFT can also misrank two forms, as r²SCAN puts rutile above anatase, and hcp Co above bcc.", "r²SCAN puts Cu's and Ag's filled d levels too high, so such a compound's gap is typically 0.8 to 1.5 eV too narrow, and can close."], "caution": "Some of these results are doubtful; see the notes after them.", "values": {"surface_energy_J_per_m2": null, "ionisation_energy_eV": 6.28, "electron_affinity_eV": 4.48, "ionisation_energy_hse06_eV": 6.92, "electron_affinity_hse06_eV": 4.2, "gap_at_face_eV": 1.45, "filled_surface_states_above_valence_top_eV": 0.35, "tensile_surface_stress_averaged_over_directions_N_per_m": -0.1, "outer_atoms_move_out_from_slab_middle_A": {"O": -0.26, "Ag": -0.15}}, "structure": {"cell": {"a": 3.961}, "sites": [["Ag", "1a", 0, 0, 0], ["Nb", "1b", 0.5, 0.5, 0.5], ["O", "3c", 0, 0.5, 0.5]], "relaxed_in": "r²SCAN", "starting_structure": "a calculated one from the Materials Project", "slab": {"atoms": 90, "thickness_A": 15.9, "surface_cell": {"a": 7.92, "b": 8.86, "gamma": 90.0}}}, "ground_state": {"method": "r²SCAN", "program": "dft", "energy_above_hull_meV_per_atom": 45, "magnetic_order": "none"}, "notes_on_the_results": {"notes": ["Relaxed in a learned potential, the crystal would itself distort in this face's cell. That may have lowered the surface energy by up to 0.19 J/m², so it isn't given as a value. The slab's free planes may have distorted too, so its other values are less sure.", "Relaxing forms new Ag–O bonds of 2.13 Å in place of severed ones.", "It moves Ag atoms by up to 2.3 Å, so the values are of a face that has rearranged, and may no longer end as it was cut.", "The surface energy isn't converged with thickness: a thinner slab gives 0.92 J/m².", "The surface stress isn't converged with thickness: a thinner slab gives 1.2 N/m.", "The remaining notes are on the crystal's structure and ground state.", "The crystal lies 45 meV per atom above another structure of this formula, one built by analogy in space group C2/m.", "Another structure of this formula, a measured one (COD 1100916) in space group Pbcm, lies 29 meV per atom below the crystal."]}, "run_times": {"this_property": ["The learned potential PET-OMat, first guess at the structure, which DFT may not use (5 atoms): 8 s on 4 vCPUs (Intel Xeon).", "The learned potential PET-OMat, screening and relaxations of candidate slabs, 2 runs (at most 128 atoms): 1.9 min (1 face) and 4.6 min (7 faces) on 16 vCPUs (AMD EPYC).", "r²SCAN relaxation in a fixed cell, 4 runs (cell with vacuum): from 22 s (35 atoms, 9 k-points, 6 steps) to 73 s (90 atoms, 6 k-points, 11 steps) on 16 vCPUs (AMD EPYC), summing to 3.5 min.", "r²SCAN single point, 3 runs: from 6 s (5 atoms, 180 k-points) to 45 s (35 atoms, 12 k-points, cell with vacuum) on 4 vCPUs (AMD EPYC), summing to 66 s.", "r²SCAN single point, 4 runs (cell with vacuum): from 18 s (60 atoms, 4 k-points) to 39 s (90 atoms, 9 k-points) on 16 vCPUs (AMD EPYC), summing to 2.0 min.", "r²SCAN single point with band energies, 2 runs (cell with vacuum): 54 s (55 atoms, 12 k-points, bands at 22 k-points) and 1.7 min (90 atoms, 9 k-points, bands at 16 k-points) on 16 vCPUs (AMD EPYC).", "r²SCAN single point with band energies, 2 runs (5 atoms, bands at 1 k-point): 4 s (128 k-points) and 4 s (108 k-points) on 4 vCPUs (AMD EPYC).", "HSE06 single point with band energies (5 atoms, 128 k-points, bands at 1 k-point): 9 s on 16 vCPUs (AMD EPYC).", "HSE06 single point (60 atoms, 4 k-points, cell with vacuum): 78 s on 16 vCPUs (AMD EPYC).", "Together these used 4.3 vCPU-hours.", "These runs were for 2 cuts of its faces together."]}}